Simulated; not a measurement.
{"formula": "NaCa2IO6", "space_group": "P2_1/c", "property": "Seebeck coefficient against doping and temperature", "of": {"carriers": "holes"}, "method": {"name": "Boltzmann equation at a constant relaxation time, on r²SCAN's bands with spin–orbit coupling", "program": "The DFT code and BoltzTraP2 26.3.1", "known_error": "In our only tests with gaps over 1 eV in r²SCAN, on three oxides and TiCoSb, whose gaps reach 2.2 eV, it fell short of all 14 measured coefficients, typically by a third."}, "notes": ["BoltzTraP2 interpolated the bands from 108 k-points that symmetry leaves distinct, and misses further points near the edges by about 1 meV.", "Each mass is that of one parabolic band with as many holes and the same conductivity or Seebeck coefficient.", "The values without an axis are for grains of all orientations side by side. In so low a symmetry the axes are the conductivity's principal ones, which are found anew at each doping and temperature.", "While one sign of carrier conducts, the coefficient depends on how the relaxation time changes with energy, and not on its length. The second set of values has scattering in proportion to the density of states, which in doped crystals missed measurements by more, nearly always falling short, and sometimes had the wrong sign.", "Doping only moves the Fermi level in the static crystal's bands, which is crude at 10²¹ per cm³. Phonon drag and polarons are left out, and whether the crystal can be so doped or so heated isn't calculated.", "The remaining notes are on the crystal's structure and ground state.", "The gap in r²SCAN is typically 20 to 30% too narrow, by our tests."], "caution": "Some of these results are doubtful; see the notes after them.", "values": {"net_doping_per_cm3": [1e+18, 1e+19, 1e+20, 1e+21], "seebeck_coefficient_microvolt_per_K": {"300 K": [836, 638, 439, 238], "600 K": [851, 653, 454, 252], "900 K": [871, 672, 474, 274]}, "seebeck_coefficient_with_scattering_by_density_of_states_microvolt_per_K": {"300 K": [840, 642, 444, 249], "600 K": [878, 680, 481, 282], "900 K": [902, 704, 506, 306]}, "seebeck_coefficient_by_axis_microvolt_per_K": {"best conducting": {"300 K": [851, 653, 454, 251], "600 K": [855, 656, 457, 255], "900 K": [867, 668, 470, 269]}, "second": {"300 K": [823, 624, 426, 226], "600 K": [845, 647, 448, 247], "900 K": [875, 677, 478, 280]}, "third": {"300 K": [830, 632, 434, 233], "600 K": [852, 653, 455, 253], "900 K": [872, 674, 475, 274]}}, "conductivity_over_relaxation_time_1e18_per_ohm_m_s": {"300 K": [0.0016, 0.016, 0.15, 1.5], "600 K": [0.001, 0.01, 0.1, 0.97], "900 K": [0.00076, 0.0076, 0.076, 0.73]}, "conductivity_over_relaxation_time_by_axis_1e18_per_ohm_m_s": {"best conducting": {"300 K": [0.0019, 0.019, 0.19, 1.9], "600 K": [0.0013, 0.013, 0.13, 1.3], "900 K": [0.001, 0.01, 0.1, 0.97]}, "second": {"300 K": [0.0015, 0.015, 0.15, 1.4], "600 K": [0.00092, 0.0092, 0.091, 0.87], "900 K": [0.00068, 0.0068, 0.068, 0.65]}, "third": {"300 K": [0.0012, 0.012, 0.12, 1.1], "600 K": [0.00077, 0.0077, 0.077, 0.74], "900 K": [0.00059, 0.0059, 0.058, 0.56]}}, "fermi_level_below_the_valence_band_top_eV": {"300 K": [-0.21, -0.15, -0.09, -0.03], "600 K": [-0.45, -0.33, -0.21, -0.09], "900 K": [-0.7, -0.52, -0.34, -0.16]}, "conductivity_mass_in_electron_masses": {"300 K": [18, 18, 18, 19], "600 K": [28, 28, 28, 29], "900 K": [37, 37, 37, 39]}, "seebeck_mass_in_electron_masses": {"300 K": [14, 14, 14, 13], "600 K": [8.0, 8.0, 7.9, 7.4], "900 K": [6.2, 6.2, 6.2, 5.9]}, "highest_power_factor_over_relaxation_time_1e10_W_per_m_K2_s": {"300 K": 8.4, "600 K": 6.2, "900 K": 5.4}, "doping_at_that_power_factor_per_cm3": {"300 K": 1e+21, "600 K": 1e+21, "900 K": 1e+21}, "seebeck_coefficient_at_that_power_factor_microvolt_per_K": {"300 K": 238, "600 K": 252, "900 K": 274}, "gap_of_these_bands_eV": 3.72}, "structure": {"cell": {"a": 5.517, "b": 5.797, "c": 9.566, "beta": 124.07}, "sites": [["Na", "2a", 0, 0, 0], ["Ca", "4e", 0.2246, 0.0593, 0.7436], ["I", "2d", 0.5, 0, 0.5], ["O", "4e", 0.1769, 0.1749, 0.4543], ["O", "4e", 0.2636, 0.7333, 0.4276], ["O", "4e", 0.3933, 0.0565, 0.2789]], "relaxed_in": "r²SCAN", "starting_structure": "a calculated one from the Materials Project"}, "ground_state": {"method": "r²SCAN", "program": "dft", "energy_above_hull_meV_per_atom": 0, "magnetic_order": "none"}, "notes_on_the_results": {"notes": ["The holes are so heavy that they may hop rather than move in bands, which the calculation assumes.", "The bands have a gap of 3.72 eV, against a gap of 3.71 eV without spin–orbit coupling.", "Within 0.3 eV of their top, the valence bands have maxima at the zone-boundary point k = (0.5, 0, 0) (one valley), at the zone-boundary point k = (0, 0.5, 0.5) (one valley, 0.01 eV lower), at the zone-boundary point k = (0.5, 0, 0) (one valley, 0.17 eV lower), at the zone-boundary point k = (0.5, 0, −0.5) (one valley, 0.24 eV lower) and further off at other points. Here k is in the reciprocal axes of the conventional cell. Valleys with a barrier of under 15 meV between them count as one.", "The highest power factor is sought among the dopings of 10¹⁷ to 10²¹ per cm³ that give the coefficient the carriers' own sign, and leave the Fermi level within 0.5 eV of the gap. At 300, 600 and 900 K it is still rising at one of those limits."]}, "run_times": {"this_property": ["r²SCAN+SOC single point with band energies, 3 runs (20 atoms, 36 k-points): from 13 s (bands at 5 k-points) to 41 s (bands at 95 k-points) on 16 vCPUs (AMD EPYC), summing to 86 s.", "BoltzTraP2, band interpolation and Boltzmann transport (20 atoms, 15 bands, 108 irreducible k-points): 5 s on 4 vCPUs (AMD EPYC).", "BoltzTraP2, band interpolation and search for valleys (20 atoms, 15 bands, 108 irreducible k-points): 2 s on 4 vCPUs (AMD EPYC).", "Together these used 23 vCPU-minutes."]}}